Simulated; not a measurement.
{"series": "A free film of antipolar orthorhombic (Pbca) ZrO2 with (100) faces, 6 layers of cations thick, bare", "what_changes": "the strain", "about": "These values are gathered from the members' own records, and the series may have further members that aren't given here. A pair of members is compared in the methods that have both. The methods disagree on it if two put it in opposite orders, each by more than any stated margin, and it's otherwise too close to tell if one is within that margin. Signs are counted likewise. A percentage is null where the mean size is within the margin. Agreement between methods doesn't show that they're right.", "quantities": [{"quantity": "the mean surface energy of its two faces, in J/m²", "methods_and_checks": ["Single points, in VASP unless another code is named, on r²SCAN+rVV10 structures that the learned potential PET-MAD searched, at 0 K with static nuclei. One-shot HSE06 is HSE06's energy and levels on r²SCAN+rVV10's orbitals, without self-consistency. r²SCAN+rVV10's bare surface energies, as means over Wulff shapes, against 17 measured on oxides, nearly all by calorimetry on powders: 28% off on average (our mark is 25%), and 7 are too large in size; the changes between them are 79% off (mark 50%), and 37 of 49 go the right way. This missed our marks. The measurements disagree too: monoclinic ZrO2 has 3.45 J/m² by its heat of solution (Radha et al., 2009), and 1.93 by that of adsorbing water (Drazin and Castro, 2015). r²SCAN+rVV10's shifts of the outer atoms, against 18 from diffraction on TiO2, Al2O3, MgO and ZnO: 64% off on average (our mark is 40%), and 12 are too large in size; 16 of 18 have the right sign. This missed our marks. A search with twice the effort, from another seed, found a lower form, by over 0.02 J/m², in 0 of 40 bare films that keep their phase. The largest gain was 0.00 J/m², or 0% of their mean surface energy. The records give the forms so found, but a film with no such start may have missed as much."], "members": [{"member": "at -3% biaxial strain", "note": "A film that we count as having left this phase is 0.41 J/m² lower in r²SCAN+rVV10. Any faces with which it leaves its phase are passed over, so its faces needn't be those that it has at other thicknesses. It may be partway to the polar orthorhombic (Pca2₁) phase, whose crystal, turned and evenly strained, fits its middle better than its own does: the atoms are a root-mean-square 0.22 Å off, against 0.25. It lies on another cut of the crystal than the one that breaks the fewest bonds, on which it ended higher or left its phase. Like films may lie on either cut, and a difference between them can be mainly due to that. Though it passes our marks, it may lie between the polar and antipolar phases, so its energy and stress aren't counted as its faces' own."}, {"member": "at -1.5% biaxial strain", "note": "A film that we count as having left this phase is 0.41 J/m² lower in r²SCAN+rVV10. Any faces with which it leaves its phase are passed over, so its faces needn't be those that it has at other thicknesses. It may be partway to the polar orthorhombic (Pca2₁) phase, whose crystal, turned and evenly strained, fits its middle better than its own does: the atoms are a root-mean-square 0.23 Å off, against 0.27. It lies on another cut of the crystal than the one that breaks the fewest bonds, on which it ended higher or left its phase. Like films may lie on either cut, and a difference between them can be mainly due to that. Though it passes our marks, it may lie between the polar and antipolar phases, so its energy and stress aren't counted as its faces' own."}, {"member": "at its crystal's own lattice", "note": "A film that we count as having left this phase is 0.33 J/m² lower in r²SCAN+rVV10. Any faces with which it leaves its phase are passed over, so its faces needn't be those that it has at other thicknesses.", "r²SCAN+rVV10": 2.118, "r²SCAN": 1.878, "PBEsol": 1.726, "LDA": 1.949, "one-shot HSE06": 1.755, "HSE06": 1.752}, {"member": "at +1.5% biaxial strain", "note": "A film that we count as having left this phase is 0.12 J/m² lower in r²SCAN+rVV10. Any faces with which it leaves its phase are passed over, so its faces needn't be those that it has at other thicknesses.", "r²SCAN+rVV10": 2.021, "r²SCAN": 1.786, "PBEsol": 1.631, "LDA": 1.845, "one-shot HSE06": 1.658, "HSE06": 1.654}, {"member": "at +3% biaxial strain", "note": "A film that we count as having left this phase is 0.19 J/m² lower in r²SCAN+rVV10. Any faces with which it leaves its phase are passed over, so its faces needn't be those that it has at other thicknesses.", "r²SCAN+rVV10": 1.919, "r²SCAN": 1.688, "PBEsol": 1.533, "LDA": 1.739, "one-shot HSE06": 1.556, "HSE06": 1.553}, {"member": "with its lattice free", "note": "It isn't the lowest form, as even at the crystal's own lattice a film that we count as having left this phase lies 0.31 J/m² lower in r²SCAN+rVV10.", "r²SCAN+rVV10": 2.102, "r²SCAN": 1.855, "PBEsol": 1.712, "LDA": 1.951, "one-shot HSE06": 1.733, "HSE06": 1.729}], "agreement": {"margin": 0.02, "all methods": {"on_each_member's_sign": {"agree": 4, "disagree": 0}, "on_each_pair's_order": {"agree": 5, "disagree": 0, "too_close_to_tell": 1}}, "r²SCAN against r²SCAN+rVV10": {"on_each_member's_sign": {"agree": 4, "disagree": 0}, "on_each_pair's_order": {"agree": 5, "disagree": 0, "too_close_to_tell": 1}, "mean_difference": -0.238, "mean_absolute_difference_as_percent_of_the_mean_size": 11.7, "mean_absolute_difference_in_changes_between_members_as_percent_of_their_mean_size": 7.8}, "PBEsol against r²SCAN+rVV10": {"on_each_member's_sign": {"agree": 4, "disagree": 0}, "on_each_pair's_order": {"agree": 5, "disagree": 0, "too_close_to_tell": 1}, "mean_difference": -0.389, "mean_absolute_difference_as_percent_of_the_mean_size": 19.1, "mean_absolute_difference_in_changes_between_members_as_percent_of_their_mean_size": 2.7}, "LDA against r²SCAN+rVV10": {"on_each_member's_sign": {"agree": 4, "disagree": 0}, "on_each_pair's_order": {"agree": 5, "disagree": 0, "too_close_to_tell": 1}, "mean_difference": -0.169, "mean_absolute_difference_as_percent_of_the_mean_size": 8.3, "mean_absolute_difference_in_changes_between_members_as_percent_of_their_mean_size": 13.9}, "one-shot HSE06 against r²SCAN+rVV10": {"on_each_member's_sign": {"agree": 4, "disagree": 0}, "on_each_pair's_order": {"agree": 5, "disagree": 0, "too_close_to_tell": 1}, "mean_difference": -0.364, "mean_absolute_difference_as_percent_of_the_mean_size": 17.9, "mean_absolute_difference_in_changes_between_members_as_percent_of_their_mean_size": 2.7}, "HSE06 against r²SCAN+rVV10": {"on_each_member's_sign": {"agree": 4, "disagree": 0}, "on_each_pair's_order": {"agree": 5, "disagree": 0, "too_close_to_tell": 1}, "mean_difference": -0.368, "mean_absolute_difference_as_percent_of_the_mean_size": 18.0, "mean_absolute_difference_in_changes_between_members_as_percent_of_their_mean_size": 3.2}}}, {"quantity": "the film's energy over the compound's usual crystal, in meV per cation", "methods_and_checks": ["Single points, in VASP unless another code is named, on r²SCAN+rVV10 structures that the learned potential PET-MAD searched, at 0 K with static nuclei. One-shot HSE06 is HSE06's energy and levels on r²SCAN+rVV10's orbitals, without self-consistency. r²SCAN+rVV10's bare surface energies, as means over Wulff shapes, against 17 measured on oxides, nearly all by calorimetry on powders: 28% off on average (our mark is 25%), and 7 are too large in size; the changes between them are 79% off (mark 50%), and 37 of 49 go the right way. This missed our marks. The measurements disagree too: monoclinic ZrO2 has 3.45 J/m² by its heat of solution (Radha et al., 2009), and 1.93 by that of adsorbing water (Drazin and Castro, 2015). r²SCAN+rVV10's shifts of the outer atoms, against 18 from diffraction on TiO2, Al2O3, MgO and ZnO: 64% off on average (our mark is 40%), and 12 are too large in size; 16 of 18 have the right sign. This missed our marks. A search with twice the effort, from another seed, found a lower form, by over 0.02 J/m², in 0 of 40 bare films that keep their phase. The largest gain was 0.00 J/m², or 0% of their mean surface energy. The records give the forms so found, but a film with no such start may have missed as much."], "members": [{"member": "at -3% biaxial strain", "note": "A film that we count as having left this phase is 0.41 J/m² lower in r²SCAN+rVV10. Any faces with which it leaves its phase are passed over, so its faces needn't be those that it has at other thicknesses. It may be partway to the polar orthorhombic (Pca2₁) phase, whose crystal, turned and evenly strained, fits its middle better than its own does: the atoms are a root-mean-square 0.22 Å off, against 0.25. It lies on another cut of the crystal than the one that breaks the fewest bonds, on which it ended higher or left its phase. Like films may lie on either cut, and a difference between them can be mainly due to that. Though it passes our marks, it may lie between the polar and antipolar phases, so its energy and stress aren't counted as its faces' own.", "r²SCAN+rVV10": 633.4, "r²SCAN": 586.4, "PBEsol": 552.6, "LDA": 593.9, "one-shot HSE06": 554.9, "HSE06": 555.1}, {"member": "at -1.5% biaxial strain", "note": "A film that we count as having left this phase is 0.41 J/m² lower in r²SCAN+rVV10. Any faces with which it leaves its phase are passed over, so its faces needn't be those that it has at other thicknesses. It may be partway to the polar orthorhombic (Pca2₁) phase, whose crystal, turned and evenly strained, fits its middle better than its own does: the atoms are a root-mean-square 0.23 Å off, against 0.27. It lies on another cut of the crystal than the one that breaks the fewest bonds, on which it ended higher or left its phase. Like films may lie on either cut, and a difference between them can be mainly due to that. Though it passes our marks, it may lie between the polar and antipolar phases, so its energy and stress aren't counted as its faces' own.", "r²SCAN+rVV10": 616.0, "r²SCAN": 562.3, "PBEsol": 542.9, "LDA": 604.2, "one-shot HSE06": 539.7, "HSE06": 539.8}, {"member": "at its crystal's own lattice", "note": "A film that we count as having left this phase is 0.33 J/m² lower in r²SCAN+rVV10. Any faces with which it leaves its phase are passed over, so its faces needn't be those that it has at other thicknesses.", "r²SCAN+rVV10": 610.7, "r²SCAN": 562.6, "PBEsol": 521.5, "LDA": 569.0, "one-shot HSE06": 543.1, "HSE06": 542.8}, {"member": "at +1.5% biaxial strain", "note": "A film that we count as having left this phase is 0.12 J/m² lower in r²SCAN+rVV10. Any faces with which it leaves its phase are passed over, so its faces needn't be those that it has at other thicknesses.", "r²SCAN+rVV10": 619.6, "r²SCAN": 565.8, "PBEsol": 533.2, "LDA": 598.0, "one-shot HSE06": 554.7, "HSE06": 554.2}, {"member": "at +3% biaxial strain", "note": "A film that we count as having left this phase is 0.19 J/m² lower in r²SCAN+rVV10. Any faces with which it leaves its phase are passed over, so its faces needn't be those that it has at other thicknesses.", "r²SCAN+rVV10": 661.4, "r²SCAN": 602.4, "PBEsol": 576.3, "LDA": 658.1, "one-shot HSE06": 600.1, "HSE06": 599.6}, {"member": "with its lattice free", "note": "It isn't the lowest form, as even at the crystal's own lattice a film that we count as having left this phase lies 0.31 J/m² lower in r²SCAN+rVV10.", "r²SCAN+rVV10": 606.1, "r²SCAN": 556.2, "PBEsol": 517.7, "LDA": 569.5, "one-shot HSE06": 537.0, "HSE06": 536.6}], "agreement": {"margin": 3.0, "all methods": {"on_each_member's_sign": {"agree": 6, "disagree": 0}, "on_each_pair's_order": {"agree": 9, "disagree": 4, "too_close_to_tell": 2}}, "r²SCAN against r²SCAN+rVV10": {"on_each_member's_sign": {"agree": 6, "disagree": 0}, "on_each_pair's_order": {"agree": 14, "disagree": 0, "too_close_to_tell": 1}, "mean_difference": -51.9, "mean_absolute_difference_as_percent_of_the_mean_size": 8.3, "mean_absolute_difference_in_changes_between_members_as_percent_of_their_mean_size": 23.2}, "PBEsol against r²SCAN+rVV10": {"on_each_member's_sign": {"agree": 6, "disagree": 0}, "on_each_pair's_order": {"agree": 14, "disagree": 1}, "mean_difference": -83.8, "mean_absolute_difference_as_percent_of_the_mean_size": 13.4, "mean_absolute_difference_in_changes_between_members_as_percent_of_their_mean_size": 30.0}, "LDA against r²SCAN+rVV10": {"on_each_member's_sign": {"agree": 6, "disagree": 0}, "on_each_pair's_order": {"agree": 11, "disagree": 3, "too_close_to_tell": 1}, "mean_difference": -25.8, "mean_absolute_difference_as_percent_of_the_mean_size": 4.1, "mean_absolute_difference_in_changes_between_members_as_percent_of_their_mean_size": 83.3}, "one-shot HSE06 against r²SCAN+rVV10": {"on_each_member's_sign": {"agree": 6, "disagree": 0}, "on_each_pair's_order": {"agree": 12, "disagree": 1, "too_close_to_tell": 2}, "mean_difference": -69.6, "mean_absolute_difference_as_percent_of_the_mean_size": 11.1, "mean_absolute_difference_in_changes_between_members_as_percent_of_their_mean_size": 35.0}, "HSE06 against r²SCAN+rVV10": {"on_each_member's_sign": {"agree": 6, "disagree": 0}, "on_each_pair's_order": {"agree": 13, "disagree": 0, "too_close_to_tell": 2}, "mean_difference": -69.9, "mean_absolute_difference_as_percent_of_the_mean_size": 11.2, "mean_absolute_difference_in_changes_between_members_as_percent_of_their_mean_size": 33.5}}}, {"quantity": "the film's gap, in eV", "methods_and_checks": ["Single points, in VASP unless another code is named, on r²SCAN+rVV10 structures that the learned potential PET-MAD searched, at 0 K with static nuclei. One-shot HSE06 is HSE06's energy and levels on r²SCAN+rVV10's orbitals, without self-consistency. The crystals' ionisation energies in HSE06, one-shot or self-consistent, against 9 from photoemission on oxides and GaN: 7% off on average (our mark is 10%), and 3 are too large in size; the changes between them are 71% off (mark 50%), and 24 of 27 go the right way. This missed our marks. A search with twice the effort, from another seed, found a lower form, by over 0.02 J/m², in 0 of 40 bare films that keep their phase. The largest gain was 0.00 J/m², or 0% of their mean surface energy. The records give the forms so found, but a film with no such start may have missed as much. One-shot gaps are wider than self-consistent ones by 10% in TiO2, 32% in CeO2, and within 5% of them in our other compounds that had both."], "members": [{"member": "at -3% biaxial strain", "note": "A film that we count as having left this phase is 0.41 J/m² lower in r²SCAN+rVV10. Any faces with which it leaves its phase are passed over, so its faces needn't be those that it has at other thicknesses. It may be partway to the polar orthorhombic (Pca2₁) phase, whose crystal, turned and evenly strained, fits its middle better than its own does: the atoms are a root-mean-square 0.22 Å off, against 0.25. It lies on another cut of the crystal than the one that breaks the fewest bonds, on which it ended higher or left its phase. Like films may lie on either cut, and a difference between them can be mainly due to that. Though it passes our marks, it may lie between the polar and antipolar phases, so its energy and stress aren't counted as its faces' own.", "r²SCAN+rVV10": 4.02, "one-shot HSE06": 5.23, "HSE06": 5.12}, {"member": "at -1.5% biaxial strain", "note": "A film that we count as having left this phase is 0.41 J/m² lower in r²SCAN+rVV10. Any faces with which it leaves its phase are passed over, so its faces needn't be those that it has at other thicknesses. It may be partway to the polar orthorhombic (Pca2₁) phase, whose crystal, turned and evenly strained, fits its middle better than its own does: the atoms are a root-mean-square 0.23 Å off, against 0.27. It lies on another cut of the crystal than the one that breaks the fewest bonds, on which it ended higher or left its phase. Like films may lie on either cut, and a difference between them can be mainly due to that. Though it passes our marks, it may lie between the polar and antipolar phases, so its energy and stress aren't counted as its faces' own.", "r²SCAN+rVV10": 3.9, "one-shot HSE06": 5.11, "HSE06": 4.99}, {"member": "at its crystal's own lattice", "note": "A film that we count as having left this phase is 0.33 J/m² lower in r²SCAN+rVV10. Any faces with which it leaves its phase are passed over, so its faces needn't be those that it has at other thicknesses.", "r²SCAN+rVV10": 4.08, "one-shot HSE06": 5.27, "HSE06": 5.17}, {"member": "at +1.5% biaxial strain", "note": "A film that we count as having left this phase is 0.12 J/m² lower in r²SCAN+rVV10. Any faces with which it leaves its phase are passed over, so its faces needn't be those that it has at other thicknesses.", "r²SCAN+rVV10": 3.93, "one-shot HSE06": 5.14, "HSE06": 5.01}, {"member": "at +3% biaxial strain", "note": "A film that we count as having left this phase is 0.19 J/m² lower in r²SCAN+rVV10. Any faces with which it leaves its phase are passed over, so its faces needn't be those that it has at other thicknesses.", "r²SCAN+rVV10": 3.78, "one-shot HSE06": 4.97, "HSE06": 4.83}, {"member": "with its lattice free", "note": "It isn't the lowest form, as even at the crystal's own lattice a film that we count as having left this phase lies 0.31 J/m² lower in r²SCAN+rVV10.", "r²SCAN+rVV10": 4.06, "one-shot HSE06": 5.24, "HSE06": 5.13}], "agreement": {"margin": 0.05, "all methods": {"on_each_member's_sign": {"agree": 6, "disagree": 0}, "on_each_pair's_order": {"agree": 11, "disagree": 0, "too_close_to_tell": 4}}, "one-shot HSE06 against r²SCAN+rVV10": {"on_each_member's_sign": {"agree": 6, "disagree": 0}, "on_each_pair's_order": {"agree": 11, "disagree": 0, "too_close_to_tell": 4}, "mean_difference": 1.2, "mean_absolute_difference_as_percent_of_the_mean_size": 30.2, "mean_absolute_difference_in_changes_between_members_as_percent_of_their_mean_size": 11.1}, "HSE06 against r²SCAN+rVV10": {"on_each_member's_sign": {"agree": 6, "disagree": 0}, "on_each_pair's_order": {"agree": 11, "disagree": 0, "too_close_to_tell": 4}, "mean_difference": 1.08, "mean_absolute_difference_as_percent_of_the_mean_size": 27.3, "mean_absolute_difference_in_changes_between_members_as_percent_of_their_mean_size": 15.5}}}, {"quantity": "the crystal's ionisation energy through the film's faces, as their mean, in eV", "methods_and_checks": ["Single points, in VASP unless another code is named, on r²SCAN+rVV10 structures that the learned potential PET-MAD searched, at 0 K with static nuclei. One-shot HSE06 is HSE06's energy and levels on r²SCAN+rVV10's orbitals, without self-consistency. The crystals' ionisation energies in HSE06, one-shot or self-consistent, against 9 from photoemission on oxides and GaN: 7% off on average (our mark is 10%), and 3 are too large in size; the changes between them are 71% off (mark 50%), and 24 of 27 go the right way. This missed our marks. A search with twice the effort, from another seed, found a lower form, by over 0.02 J/m², in 0 of 40 bare films that keep their phase. The largest gain was 0.00 J/m², or 0% of their mean surface energy. The records give the forms so found, but a film with no such start may have missed as much. One-shot gaps are wider than self-consistent ones by 10% in TiO2, 32% in CeO2, and within 5% of them in our other compounds that had both."], "members": [{"member": "at -3% biaxial strain", "note": "A film that we count as having left this phase is 0.41 J/m² lower in r²SCAN+rVV10. Any faces with which it leaves its phase are passed over, so its faces needn't be those that it has at other thicknesses. It may be partway to the polar orthorhombic (Pca2₁) phase, whose crystal, turned and evenly strained, fits its middle better than its own does: the atoms are a root-mean-square 0.22 Å off, against 0.25. It lies on another cut of the crystal than the one that breaks the fewest bonds, on which it ended higher or left its phase. Like films may lie on either cut, and a difference between them can be mainly due to that. Though it passes our marks, it may lie between the polar and antipolar phases, so its energy and stress aren't counted as its faces' own."}, {"member": "at -1.5% biaxial strain", "note": "A film that we count as having left this phase is 0.41 J/m² lower in r²SCAN+rVV10. Any faces with which it leaves its phase are passed over, so its faces needn't be those that it has at other thicknesses. It may be partway to the polar orthorhombic (Pca2₁) phase, whose crystal, turned and evenly strained, fits its middle better than its own does: the atoms are a root-mean-square 0.23 Å off, against 0.27. It lies on another cut of the crystal than the one that breaks the fewest bonds, on which it ended higher or left its phase. Like films may lie on either cut, and a difference between them can be mainly due to that. Though it passes our marks, it may lie between the polar and antipolar phases, so its energy and stress aren't counted as its faces' own."}, {"member": "at its crystal's own lattice", "note": "A film that we count as having left this phase is 0.33 J/m² lower in r²SCAN+rVV10. Any faces with which it leaves its phase are passed over, so its faces needn't be those that it has at other thicknesses.", "r²SCAN+rVV10": 7.77, "one-shot HSE06": 8.52, "HSE06": 8.53}, {"member": "at +1.5% biaxial strain", "note": "A film that we count as having left this phase is 0.12 J/m² lower in r²SCAN+rVV10. Any faces with which it leaves its phase are passed over, so its faces needn't be those that it has at other thicknesses.", "r²SCAN+rVV10": 7.87, "one-shot HSE06": 8.62, "HSE06": 8.63}, {"member": "at +3% biaxial strain", "note": "A film that we count as having left this phase is 0.19 J/m² lower in r²SCAN+rVV10. Any faces with which it leaves its phase are passed over, so its faces needn't be those that it has at other thicknesses.", "r²SCAN+rVV10": 7.91, "one-shot HSE06": 8.66, "HSE06": 8.69}, {"member": "with its lattice free", "note": "It isn't the lowest form, as even at the crystal's own lattice a film that we count as having left this phase lies 0.31 J/m² lower in r²SCAN+rVV10.", "r²SCAN+rVV10": 7.87, "one-shot HSE06": 8.62, "HSE06": 8.64}], "agreement": {"margin": 0.05, "all methods": {"on_each_member's_sign": {"agree": 4, "disagree": 0}, "on_each_pair's_order": {"agree": 3, "disagree": 0, "too_close_to_tell": 3}}, "one-shot HSE06 against r²SCAN+rVV10": {"on_each_member's_sign": {"agree": 4, "disagree": 0}, "on_each_pair's_order": {"agree": 3, "disagree": 0, "too_close_to_tell": 3}, "mean_difference": 0.75, "mean_absolute_difference_as_percent_of_the_mean_size": 9.5, "mean_absolute_difference_in_changes_between_members_as_percent_of_their_mean_size": 0.0}, "HSE06 against r²SCAN+rVV10": {"on_each_member's_sign": {"agree": 4, "disagree": 0}, "on_each_pair's_order": {"agree": 3, "disagree": 0, "too_close_to_tell": 3}, "mean_difference": 0.768, "mean_absolute_difference_as_percent_of_the_mean_size": 9.8, "mean_absolute_difference_in_changes_between_members_as_percent_of_their_mean_size": 16.7}}}, {"quantity": "the mean surface stress, in N/m", "methods_and_checks": ["Single points, in VASP unless another code is named, on r²SCAN+rVV10 structures that the learned potential PET-MAD searched, at 0 K with static nuclei. One-shot HSE06 is HSE06's energy and levels on r²SCAN+rVV10's orbitals, without self-consistency. It hasn't been checked against measurements. A search with twice the effort, from another seed, found a lower form, by over 0.02 J/m², in 0 of 40 bare films that keep their phase. The largest gain was 0.00 J/m², or 0% of their mean surface energy. The records give the forms so found, but a film with no such start may have missed as much."], "members": [{"member": "at -3% biaxial strain", "note": "A film that we count as having left this phase is 0.41 J/m² lower in r²SCAN+rVV10. Any faces with which it leaves its phase are passed over, so its faces needn't be those that it has at other thicknesses. It may be partway to the polar orthorhombic (Pca2₁) phase, whose crystal, turned and evenly strained, fits its middle better than its own does: the atoms are a root-mean-square 0.22 Å off, against 0.25. It lies on another cut of the crystal than the one that breaks the fewest bonds, on which it ended higher or left its phase. Like films may lie on either cut, and a difference between them can be mainly due to that. Though it passes our marks, it may lie between the polar and antipolar phases, so its energy and stress aren't counted as its faces' own."}, {"member": "at -1.5% biaxial strain", "note": "A film that we count as having left this phase is 0.41 J/m² lower in r²SCAN+rVV10. Any faces with which it leaves its phase are passed over, so its faces needn't be those that it has at other thicknesses. It may be partway to the polar orthorhombic (Pca2₁) phase, whose crystal, turned and evenly strained, fits its middle better than its own does: the atoms are a root-mean-square 0.23 Å off, against 0.27. It lies on another cut of the crystal than the one that breaks the fewest bonds, on which it ended higher or left its phase. Like films may lie on either cut, and a difference between them can be mainly due to that. Though it passes our marks, it may lie between the polar and antipolar phases, so its energy and stress aren't counted as its faces' own."}, {"member": "at its crystal's own lattice", "note": "A film that we count as having left this phase is 0.33 J/m² lower in r²SCAN+rVV10. Any faces with which it leaves its phase are passed over, so its faces needn't be those that it has at other thicknesses.", "r²SCAN+rVV10": -0.86}, {"member": "at +1.5% biaxial strain", "note": "A film that we count as having left this phase is 0.12 J/m² lower in r²SCAN+rVV10. Any faces with which it leaves its phase are passed over, so its faces needn't be those that it has at other thicknesses.", "r²SCAN+rVV10": -1.38}, {"member": "at +3% biaxial strain", "note": "A film that we count as having left this phase is 0.19 J/m² lower in r²SCAN+rVV10. Any faces with which it leaves its phase are passed over, so its faces needn't be those that it has at other thicknesses.", "r²SCAN+rVV10": -1.64}]}]}